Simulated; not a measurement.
{"material": "amorphous Ge₆Se₇₄Te₂₀", "nominal_atomic_percent": {"Ge": 6.0, "Se": 74.0, "Te": 20.0}, "how_its_cells_were_made": "A learned potential (a NEP) cooled 6 melts of about 100 atoms (starting temperature 1200 K) at 0.7 K/ps, under 0.3 GPa, and another, PET-MAD, annealed them. VASP, in r²SCAN+rVV10 without spin, then relaxed each glass's atoms and volume at 0 K. The melts were cooled under a load, which was chosen to bring six trial glasses near their measured densities. So fast a quench leaves more disorder than a real glass has, and the composition may really crystallise or unmix.", "cell": "Number 1 of 6. One cell's values scatter about the glass's.", "atoms_in_the_cell": {"Ge": 6, "Se": 74, "Te": 20}, "structure": {"method": "A learned potential's quench, last relaxed in r²SCAN+rVV10 by our DFT code.", "cubic_cell_side_angstrom": 14.661, "positions_angstrom": {"Ge": [[0.05, 3.3, 13.63], [5.92, 10.64, 2.27], [12.21, 2.22, 11.61], [6.14, 14.35, 8.31], [9.51, 4.43, 10.71], [7.45, 13.55, 11.54]], "Se": [[13.53, 12.81, 10.63], [9.72, 13.58, 12.33], [5.76, 10.62, 4.7], [12.16, 0.43, 4.57], [9.84, 2.24, 11.55], [6.4, 3.83, 11.94], [4.08, 11.98, 1.57], [3.18, 10.1, 11.76], [9.69, 9.77, 6.15], [9.91, 0.07, 0.68], [2.36, 4.79, 10.67], [12.93, 3.53, 4.26], [7.96, 14.23, 6.73], [5.72, 5.09, 3.26], [11.07, 13.08, 3.76], [7.63, 11.81, 9.92], [6.46, 5.92, 13.12], [6.85, 2.37, 0.41], [3.43, 13.82, 11.34], [0.37, 12.45, 3.31], [6.17, 13.1, 13.51], [13.56, 7.18, 14.33], [7.29, 4.43, 9.86], [2.97, 5.51, 5.44], [5.57, 12.12, 8.8], [12.63, 9.13, 13.33], [9.17, 4.78, 7.21], [9.56, 0.9, 7.86], [14.41, 7.12, 8.25], [4.72, 7.28, 10.41], [14.46, 4.13, 2.37], [4.46, 9.39, 13.71], [10.79, 5.28, 8.88], [14.4, 8.0, 1.69], [4.61, 5.59, 14.58], [0.06, 11.59, 1.17], [3.16, 2.98, 11.9], [7.66, 9.4, 7.13], [6.45, 8.88, 10.68], [3.85, 7.71, 8.29], [0.67, 12.43, 9.12], [13.36, 1.93, 0.42], [7.33, 5.63, 4.94], [1.22, 0.03, 5.73], [0.43, 8.88, 4.95], [12.04, 14.12, 9.38], [1.18, 4.91, 0.16], [1.37, 9.59, 1.01], [5.06, 12.84, 5.25], [5.82, 8.47, 1.61], [10.85, 11.69, 7.13], [2.91, 11.01, 6.94], [7.94, 11.9, 1.89], [3.59, 2.83, 1.82], [12.98, 0.53, 13.16], [11.63, 13.36, 1.49], [2.15, 9.36, 8.42], [1.86, 4.0, 8.48], [13.0, 1.62, 9.44], [4.18, 6.77, 3.73], [12.9, 10.64, 6.86], [13.6, 14.56, 6.36], [13.08, 4.32, 12.2], [14.18, 9.35, 11.54], [7.64, 2.07, 2.67], [2.05, 14.25, 9.34], [10.08, 8.88, 0.46], [4.35, 0.88, 7.28], [10.14, 4.82, 14.24], [9.95, 6.17, 12.3], [1.25, 1.67, 12.39], [6.7, 0.8, 10.36], [8.73, 9.83, 13.49], [1.76, 2.3, 5.46]], "Te": [[9.5, 5.33, 3.39], [10.24, 11.15, 11.87], [4.85, 13.99, 2.9], [8.04, 5.62, 0.86], [12.76, 8.42, 9.64], [12.98, 5.73, 5.5], [14.02, 4.52, 8.35], [11.54, 7.19, 3.44], [4.91, 4.89, 7.0], [8.32, 8.03, 9.24], [5.93, 2.52, 6.09], [9.45, 10.1, 2.76], [2.77, 9.8, 4.64], [10.19, 2.66, 6.17], [5.11, 0.64, 14.35], [10.14, 2.18, 2.08], [2.89, 7.32, 13.86], [2.08, 12.21, 12.64], [13.35, 10.73, 4.27], [1.54, 2.12, 2.84]]}}, "density": {"method": "The volume that VASP's r²SCAN+rVV10 gave after the learned potential's quench.", "known_error": "It was about 4% under the measured density in 32 chalcogenide glasses and films.", "g_per_cm3": 4.65}, "thermal_conductivity": {"method": "Calculated by the harmonic theory of Allen and Feldman, in r²SCAN+rVV10 without spin, by our plane-wave PAW DFT code. That relaxed the cell's atoms again at its volume, to 0.003 eV/Å, and found its force constants by perturbation theory, at 300 eV and Γ. They were interpolated to 4×4×4 wavevectors, with the long-ranged forces of the Born charges. A mode's diffusivity sums its couplings to the others by the heat flux, and we gave that sum's delta function a Gaussian's standard deviation of 0.32 meV, which is four spacings of the lower half of the modes. The modes have Bose–Einstein statistics, and the structure is frozen at every temperature. Anharmonicity, the long free paths of sound waves, any electrons' heat and a film's interfaces are left out.", "known_error": "It usually reads low, and it failed its check on changes. For about 35 chalcogenide glasses and films at room temperature, it gave a median of about 0.75 of the measured value, and 0.6 to 1.15 for eight in ten. Most bulk selenides read about 0.7, as did Ge₂Sb₂Te₅, the best-measured film, while one laboratory's films and two Te-rich glasses mostly read high. It followed the changes among bulk Ge–Ga–Se glasses, but among like tellurides it did worse than assuming none. Other temperatures are unchecked, and many such glasses soften or crystallise below 600 K.", "cautions": ["Some of these results are doubtful; see the notes after them."], "at_300_k_w_per_m_k": 0.138, "along_x_y_and_z_at_300_k_w_per_m_k": [0.141, 0.126, 0.148], "by_temperature_w_per_m_k": {"100 K": 0.13, "150 K": 0.135, "200 K": 0.137, "250 K": 0.138, "300 K": 0.138, "400 K": 0.139, "500 K": 0.139, "600 K": 0.139}, "notes_on_the_results": {"cautions": ["In this cell, some interpolated modes away from Γ are imaginary, and are left out."]}}, "dielectric_response": {"method": "Perturbation theory in r²SCAN+rVV10 by our DFT code, on one shifted k-point, with the ions' part from the harmonic modes at Γ. One soft mode can dominate that part in a cell.", "known_error": "These weren't checked against measurements, and defect levels in a quenched cell's gap can inflate them. In 99 chalcogenide cells the electronic constant was a median 6% above that of a method in VASP, and the static one 9%.", "electronic_dielectric_constant": 9.69, "static_dielectric_constant": 15.2, "mean_born_charges_e": {"Ge": 2.5, "Se": -0.41, "Te": 0.75}}, "run_times": ["r²SCAN+rVV10 relaxation, perturbation theory with a field and Allen–Feldman sums in our DFT code (100 atoms): 1,075 s on 16 vCPUs (AMD EPYC)."]}